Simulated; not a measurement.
{"material": "amorphous Si₄₁B₂₉Ca₁₆Y₁₄ oxide", "family": "silicate glasses and oxynitrides", "design": {"base": "Si", "second": "Y", "second_percent": 14, "third": "B", "third_percent": 29, "fourth": "Ca", "fourth_percent": 16, "nitrogen": 0}, "nominal_atomic_percent": {"B": 11.05, "Ca": 6.1, "O": 61.9, "Si": 15.62, "Y": 5.33}, "method": "The learned potential PET-MAD-S 1.6 cooled 6 melts of about 98 atoms (starting temperature 3900 to 4500 K) at 110 to 120 K/ps, with its pressure corrected to DFT's, to 45% of their starting temperature, and then to 300 K in a few ps. r²SCAN+rVV10 then relaxed each glass's atoms and volume at 0 K. Springs kept the hot anions from pairing. So fast a quench leaves more disorder than a real glass has, and the composition may really crystallise or unmix. VASP then calculated the cells in r²SCAN+rVV10 at one k-point, without spin. A cell counts as relaxed if no force is over 0.15 eV/Å. A learned potential proposes how the ions follow a strain or a field, and directions in which it slides are pinned. That can leave one cell's modulus a fifth too high. The moduli are Voigt's averages, an upper bound. Neighbours are counted within 1.32 times the cation's usual distance to its three nearest anions, and their means are over the cations. The mean bond length averages each kind of bond's median. The formation energy is from the elements' crystals and molecules, whose runs had their own cutoff and k-meshes, with no correction. The electrons' responses are plain r²SCAN's. The spectrum is of independent electrons on a finer mesh, with the empty bands raised by HSE06's shift. Tauc's line is fitted where α is 30,000 to 200,000 per cm, and no gap is given where it ends well below the cells' lowest transitions. The index is at 633 nm, from ε∞ in a finite field, with that spectrum's dispersion.", "check_against_measurements": {"summary": "Against measurements on dense films and bulk glasses of oxides and oxynitrides, this method's mean error, and its root-mean-square error in a change, were: density 1% low and 5% (45 cases); Young's modulus 18% low and 21% (29 cases); index 1% high and 3% (34 cases); dielectric constant κ 3% low and 37% (76 cases); Tauc gap 13% low and 23% (31 cases, and 1 with no value). Over amorphous materials of all sorts, they were 1% high and 2% for 50 bond lengths, and 1% high and 13% for 53 coordination numbers. No formation energy or thermal conductivity was compared.", "properties": {"density": {"bar": "met", "least_change_taken_as_resolved": "12%"}, "Young's modulus": {"bar": "missed, with an error in a change of 21% (23% among films), against a bar of 11% and 64% for predicting no change", "least_change_taken_as_resolved": "26%"}, "refractive index": {"bar": "missed, with an error in a change of 4.1% among films, against a bar of 3.5% and 19% for predicting no change", "least_change_taken_as_resolved": "7%"}, "dielectric constant κ": {"bar": "missed, with an error in a change of 37% (45% among films), against a bar of 15% and 90% for predicting no change", "least_change_taken_as_resolved": "57%"}, "Tauc gap": {"bar": "missed, with an error in a change of 23%, against a bar of 9% and 39% for predicting no change", "least_change_taken_as_resolved": "26%"}, "mean bond length": {"bar": "missed, with an error in a change of 2.7% among films, against a bar of 2% and 22% for predicting no change", "least_change_taken_as_resolved": "4%"}, "mean coordination number": {"bar": "missed, with an error in a change of 13% (15% among films), against a bar of 10% and 69% for predicting no change", "least_change_taken_as_resolved": "17%"}}}, "density_g_per_cm3": {"mean": 2.847, "standard_error": 0.047, "cells": 6}, "youngs_modulus_gpa": {"mean": 68.013, "standard_error": 3.294, "cells": 5}, "refractive_index": {"mean": 1.614, "standard_error": 0.012, "cells": 4}, "static_dielectric_constant": {"mean": 7.423, "standard_error": 0.352, "cells": 4}, "tauc_gap_ev": {"mean": 6.767, "standard_error": 0.031, "cells": 4}, "mean_coordination": {"mean": 4.473, "standard_error": 0.062, "cells": 6}, "mean_bond_length_angstrom": {"mean": 1.89, "standard_error": 0.011, "cells": 6}, "formation_energy_ev_per_atom": {"mean": -3.053, "standard_error": 0.01, "cells": 6}, "reuss_lower_bound_on_youngs_modulus_gpa": 52.889, "neighbours": {"B": {"O": {"number": 3.123, "median_distance_angstrom": 1.385}}, "Ca": {"O": {"number": 6.167, "median_distance_angstrom": 2.391}}, "O": {"B": {"number": 0.558, "median_distance_angstrom": 1.385}, "Ca": {"number": 0.61, "median_distance_angstrom": 2.391}, "Si": {"number": 1.016, "median_distance_angstrom": 1.625}, "Y": {"number": 0.569, "median_distance_angstrom": 2.321}}, "Si": {"O": {"number": 4.022, "median_distance_angstrom": 1.625}}, "Y": {"O": {"number": 6.677, "median_distance_angstrom": 2.321}}}, "spectrum": {"note": "Near and below the gap it includes the defect states that so fast a quench leaves.", "photon_energy_ev": [5.8, 6.3, 6.8, 7.3, 7.8, 8.3, 8.8, 9.3, 9.8], "epsilon_2": [0.0, 0.006, 0.042, 0.13, 0.403, 0.866, 1.354, 1.955, 2.371]}, "notes_on_the_results": {"remarks": ["Cell 6 gave no elastic constants. They came out unstable, which this method's noise can cause.", "HSE06's highest filled and lowest empty levels at Γ, which may be a defect's, lie 6.14, 5.95, 5.75, 5.90 eV apart in the cells. It puts the six levels on each side of the gap 1.21 eV further apart, on average, than r²SCAN does.", "Tauc's line is fitted to the cells' mean r²SCAN spectrum of independent electrons, raised by that much, where α is 30,000 to 200,000 cm⁻¹. α first reaches 10,000 cm⁻¹ at 6.90 eV and 100,000 cm⁻¹ at 7.95 eV.", "The cells' own indices are 1.592, 1.627, 1.594, 1.643, and those cells' mean density is 2.872 g/cm³."]}, "run_times": ["melt and quench on the learned potential PET-MAD-S 1.6 (with VASP's single points, to correct its pressure), 6 runs (97 to 100 atoms): 2,785 to 4,744 s each on 4 vCPUs (AMD EPYC, Intel Xeon).", "r²SCAN+rVV10 relaxation in VASP, 6 runs (97 to 100 atoms): 370 to 1,322 s each on 16 vCPUs (AMD EPYC).", "r²SCAN response to a field in VASP, 4 runs (97 to 100 atoms): 1,595 to 1,890 s each on 16 vCPUs (AMD EPYC).", "r²SCAN response to a field in VASP (again, by damped steps, as the Born charges had missed their sum rule), 2 runs (97 to 100 atoms): 1,454 to 1,822 s each on 16 vCPUs (Intel Xeon).", "r²SCAN+rVV10 force constants in VASP, 4 runs (97 to 100 atoms): 502 to 1,000 s each on 16 vCPUs (AMD EPYC).", "r²SCAN+rVV10 elastic constants in VASP, 5 runs (97 to 100 atoms): 1,059 to 1,430 s each on 16 vCPUs (AMD EPYC).", "HSE06 levels in VASP, 4 runs (97 to 100 atoms): 213 to 255 s each on 16 vCPUs (AMD EPYC, Intel Xeon).", "r²SCAN optical spectrum in VASP, 4 runs (97 to 100 atoms): 455 to 691 s each on 16 vCPUs (AMD EPYC).", "r²SCAN+rVV10 elastic constants in VASP, with no result: 1,892 s on 16 vCPUs (AMD EPYC)."]}